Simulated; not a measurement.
{"formula": "NaPbCrF6", "space_group": "P-31c", "property": "band gap", "method": {"name": "HSE06, without phonons or spin–orbit coupling, but for the values that name the coupling", "program": "dft", "known_error": "In our tests on 44 magnetic insulators of 3d metals, HSE06 missed the measured gap, mostly an edge of absorption, by 0.7 eV on average, and was usually too wide."}, "notes": ["The least direct gap is taken within one spin.", "HSE06's band edges were sought on its k-mesh, at points where the ground state's bands lie at or near their edges, and where its own levels pointed to a narrower gap. So a place that symmetry doesn't fix is usually taken from those bands, and is only rough.", "Excitations within a partly filled d shell can absorb light far below this gap.", "That is with the moments along c, and is only an estimate, since a magnet's band edges may be other states in the two methods.", "Coordinates of k are in the reciprocal axes of the conventional cell.", "The remaining notes are on the crystal's structure and ground state.", "r²SCAN+U can choose the wrong magnetic order, or give one to a crystal that really has none."], "caution": "The crystal's structure or ground state is in some doubt; see the notes after the results.", "structure": {"cell": {"a": 5.546, "c": 10.08}, "sites": [["Na", "2c", "1/3", "2/3", 0.25], ["Pb", "2b", 0, 0, 0], ["Cr", "2d", "2/3", "1/3", 0.25], ["F", "12i", 0.0457, 0.3842, 0.6422]], "relaxed_in": "r²SCAN+U (U = 1 eV on Cr)", "starting_structure": "a calculated one from the Alexandria database"}, "values": {"band_gap_eV": 5.18, "gap_type": "indirect", "valence_top_at": "near k = (0.66, −0.33, 0.34)", "conduction_bottom_at": "M", "least_direct_gap_eV": 5.31, "least_direct_gap_at": "M", "band_gap_with_spin_orbit_eV": 5.0, "sizes_of_the_largest_moments_within_atomic_spheres_μB": {"Cr": 2.44}}, "ground_state": {"method": "r²SCAN+U", "program": "dft", "energy_above_hull_meV_per_atom": 13, "band_gap_eV": 3.68, "band_gap_with_spin_orbit_eV": 3.49, "magnetic_order": "ferromagnetic", "kind_of_order_is_decided_in_this_method": false}, "notes_on_the_results": {"notes": ["Both edges belong to the majority spin.", "The gap with spin–orbit coupling is HSE06's, less the 0.18 eV that the coupling takes from the gap in r²SCAN+U on this structure.", "The remaining notes are on the crystal's structure and ground state.", "The magnetic order is undecided, since the lowest states are too close to rank with confidence.", "The gap depends on the order: in r²SCAN+U and on the same k-points, another state, with opposed spins and no net moment, has a gap that is 0.29 eV wider."]}, "run_times": {"this_property": ["HSE06 single point with band energies (18 atoms, 32 k-points, bands at 2 k-points, spin-polarised): 70 s on 16 vCPUs (Intel Xeon)."]}}